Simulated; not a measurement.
{"material": "amorphous SiO₂/largely crystalline HfO₂ with an oxide layer of 50% Na and 50% Ti", "family": "dipole layers between amorphous silica and largely crystalline hafnia", "design": {"dopant": "Ti", "codopant": "Na", "share": 50}, "added_cations_1e14_per_cm2": {"Na": 3.63, "Ti": 3.63}, "method": "Learned potentials made this structure. NEP89 quenched the two films, and PET-MAD relaxed them, and then, with every mass set to 25 u, melted the middle of the stack at 5000 K, held it at 3200 K for 4.5 ps, cooled it to 1400 K in 9 ps and then to 100 K, and relaxed it. r²SCAN at 500 eV (PAW, Γ point, dipole correction) then relaxed it for up to 12 steps, towards 0.12 eV/Å. Atoms tagged 0 stayed where the potentials put them, and those tagged 2 moved as one body. The undoped stacks' and crystalline oxides' values were calculated beforehand in the DFT code, with the same PAW files. A threshold shift is the vacuum step of a blank, which is the same stack with a layer of HfO₂, less this stack's.", "check_against_measurements": "This method missed its check: for six elements, differences between mean shifts were 0.32 V off, where 0.25 was allowed and predicting no change gives 0.44. That supports a large change's direction, and not its size. The other quantities are unchecked. No measured shift was compared for Na. Measured with Ti alone, in other stacks: about +0.25 V for 1 nm of its oxide (Maeng et al., Applied Physics Letters 96, 082905, 2010).", "limits": "There is no silicon channel, gate metal or fixed charge, and the layer was put at the interface by hand. The potentials have no explicit long-range electrostatics. PET-MAD's energies favour large dipoles more than r²SCAN's do, so it probably exaggerates differences between layers. The slab's free faces can set its gap. The melt's height is fixed by an assumed volume for each oxide, which the added thickness mostly repeats.", "note": "This is one small glass. Its step scatters from glass to glass by 0.6 to 1.2 V, depending on the layer, so only the mean of many is a prediction. A state's shares are as the DFT code divides it among the atoms, and another division would give other shares.", "zero_of_the_shifts": "The blank only adds HfO₂ to HfO₂, which should shift nothing, yet its vacuum step lies 0.26 ± 0.05 V from that of the stack with no layer, for an unknown cause. So the zero of these shifts is unsure by about that much, and those from the blank were mostly more negative than the measured ones.", "threshold_shift_of_all_cells_V": {"mean": -0.97, "standard_error": 0.075, "cells": 127, "mean_from_the_stack_with_no_layer": -0.704}, "r2SCAN": {"vacuum_step_hafnia_less_silica_eV": -0.627, "slab_gap_eV": 2.725, "highest_filled_state_shares": {"O": 0.92, "Si": 0.08, "Hf": 0.0, "Ti": 0.0, "Na": 0.0}, "lowest_empty_state_shares": {"O": 0.19, "Si": 0.0, "Hf": 0.04, "Ti": 0.76, "Na": 0.0}, "threshold_shift_V": -1.214, "largest_force_left_eV_per_angstrom": 0.085, "dopants": {"Na": {"effective_coordination_number": 4.01, "oxygen_bond_angstrom": 2.406, "share_of_its_oxygens_on_Si": 0.81, "share_of_its_oxygens_on_Hf": 0.25}, "Ti": {"effective_coordination_number": 4.84, "oxygen_bond_angstrom": 1.889, "share_of_its_oxygens_on_Si": 0.16, "share_of_its_oxygens_on_Hf": 0.79}}, "Si_O_Si_bridges": 44, "oxygens_on_one_Si": 8, "O_O_bonds": 0}, "structure_from_the_learned_potentials": {"cell_angstrom": [10.5, 10.5, 29.0], "elements": "O Si O Si O O Si Si O Si O Si O O O O Si O O O O Si Si O O O Si O O O O O Si O O O O Si O O O O Si O O Si Si Si O O O Si O O Si O O O O O O Si Si O O O O O Si Si Si Si O Hf O O Hf O O O Hf Hf O O O Hf O Hf O Hf O O Hf O O O O Hf O O O O O Hf Hf O O Hf Hf O O Hf Hf O Hf O O Hf O O O O O O O O Hf O Hf O Hf O O O O O O Hf O O O Hf Hf Hf O Ti Na Na Ti O O O Ti O O O Na O Ti Na O O", "tags": "001110000111110001010111100110010101011101101011111100110110000000000011112222222112121111212222121111112121222222222121111222211122121211112111111111111111111111", "positions_angstrom": [[10.264, 2.8, 5.641], [2.263, 7.018, 7.186], [2.708, 3.932, 12.704], [8.508, 0.506, 13.949], [4.158, 7.814, 10.782], [3.798, 2.827, 8.431], [10.419, 5.594, 7.681], [8.931, 3.667, 6.15], [3.517, 6.931, 6.183], [5.055, 7.452, 12.119], [5.618, 1.948, 9.992], [4.234, 2.755, 9.984], [6.764, 6.084, 14.719], [5.658, 10.22, 11.152], [2.628, 7.058, 8.766], [5.298, 7.05, 8.007], [6.586, 6.3, 8.599], [7.089, 10.314, 13.487], [7.691, 7.498, 8.664], [8.861, 6.383, 10.787], [1.378, 5.684, 7.003], [9.94, 1.7, 11.376], [5.641, 10.202, 12.778], [9.259, 2.569, 10.195], [0.352, 0.412, 10.976], [4.754, 1.205, 6.489], [3.985, 2.627, 6.826], [7.962, 0.434, 9.96], [0.607, 2.782, 11.861], [5.816, 10.239, 8.46], [1.142, 0.468, 6.272], [5.001, 8.705, 13.126], [9.658, 3.0, 8.712], [1.638, 9.821, 14.983], [2.437, 2.69, 6.278], [4.427, 6.032, 12.627], [10.167, 6.987, 8.458], [7.394, 5.937, 11.346], [4.254, 4.249, 10.626], [9.327, 9.666, 14.399], [7.506, 3.908, 5.364], [1.698, 8.621, 10.74], [6.435, 0.483, 9.848], [3.308, 9.922, 7.582], [8.817, 4.332, 14.632], [5.055, 7.336, 6.419], [0.48, 9.567, 10.133], [9.055, 7.425, 9.538], [6.492, 5.585, 10.045], [7.514, 4.813, 12.461], [9.603, 8.771, 10.184], [3.452, 5.031, 11.795], [1.452, 8.335, 6.678], [1.031, 9.946, 8.678], [2.65, 7.359, 10.335], [3.064, 1.99, 10.893], [5.306, 8.948, 6.196], [2.289, 6.008, 11.158], [6.658, 7.285, 11.912], [5.923, 6.235, 5.554], [10.247, 4.506, 8.864], [1.723, 9.815, 7.256], [6.281, 4.722, 6.125], [6.855, 5.044, 7.614], [4.933, 3.802, 6.197], [8.547, 2.899, 7.533], [9.44, 5.187, 6.46], [0.447, 2.175, 8.126], [0.943, 2.064, 6.557], [4.836, 10.209, 7.154], [2.165, 2.445, 12.229], [7.301, 4.719, 14.138], [5.795, 9.405, 18.187], [0.941, 0.978, 18.367], [0.627, 6.462, 23.573], [0.622, 8.903, 23.634], [9.376, 2.516, 23.211], [2.372, 6.511, 21.614], [4.122, 6.46, 23.571], [2.373, 1.263, 21.63], [2.372, 7.757, 23.203], [0.854, 6.092, 16.808], [3.454, 1.489, 15.952], [9.373, 9.236, 21.821], [5.885, 4.077, 17.294], [5.875, 2.515, 23.212], [0.682, 1.852, 16.516], [6.021, 4.527, 19.172], [0.142, 7.776, 19.703], [2.116, 8.415, 19.41], [5.87, 6.515, 21.613], [0.784, 4.249, 15.641], [0.626, 5.098, 22.096], [2.373, 3.981, 21.815], [7.624, 8.904, 23.636], [0.624, 3.66, 23.63], [7.94, 5.011, 19.964], [9.373, 7.759, 23.204], [9.07, 3.499, 17.77], [4.325, 0.274, 19.934], [9.341, 1.016, 18.777], [3.635, 3.976, 15.692], [4.125, 4.45, 19.951], [9.357, 9.419, 19.275], [4.124, 10.35, 22.112], [2.618, 2.294, 18.222], [9.376, 6.511, 21.617], [9.548, 3.015, 15.969], [7.625, 10.351, 22.114], [5.875, 3.986, 21.817], [7.625, 1.218, 23.589], [2.374, 2.513, 23.212], [0.624, 10.35, 22.113], [9.377, 3.981, 21.812], [7.627, 5.098, 22.093], [0.627, 1.216, 23.589], [4.122, 8.902, 23.632], [9.112, 2.874, 19.624], [4.125, 1.216, 23.588], [0.322, 7.35, 15.344], [5.858, 6.41, 18.595], [4.215, 9.573, 15.624], [0.496, 5.033, 20.004], [5.875, 9.24, 21.825], [7.627, 3.66, 23.627], [5.874, 1.267, 21.63], [5.873, 7.758, 23.203], [2.38, 9.99, 18.101], [6.082, 0.896, 19.43], [2.16, 1.397, 13.403], [4.123, 5.097, 22.095], [2.373, 9.236, 21.821], [7.524, 10.15, 20.052], [9.374, 1.262, 21.631], [0.696, 10.128, 19.988], [7.622, 6.463, 23.567], [10.205, 9.527, 17.393], [2.178, 3.827, 19.546], [2.046, 7.298, 17.796], [4.633, 0.741, 13.431], [4.123, 3.659, 23.628], [5.232, 2.839, 15.955], [4.206, 10.374, 17.377], [5.918, 8.031, 19.635], [3.973, 8.025, 19.91], [9.414, 6.374, 19.534], [5.245, 6.202, 16.348], [3.518, 10.224, 10.275], [3.182, 0.278, 14.59], [8.111, 7.754, 19.426], [7.036, 2.664, 19.616], [2.059, 4.644, 17.741], [0.147, 9.123, 15.602], [9.056, 1.343, 12.667], [0.647, 2.478, 19.749], [6.34, 3.43, 14.456], [7.484, 8.074, 14.252], [8.467, 1.496, 15.214], [2.198, 3.204, 16.49], [0.091, 4.792, 13.205], [9.688, 6.127, 17.77], [5.548, 1.421, 17.497]]}, "structure_after_r2SCAN": {"cell_angstrom": [10.5, 10.5, 29.0], "elements": "O Si O Si O O Si Si O Si O Si O O O O Si O O O O Si Si O O O Si O O O O O Si O O O O Si O O O O Si O O Si Si Si O O O Si O O Si O O O O O O Si Si O O O O O Si Si Si Si O Hf O O Hf O O O Hf Hf O O O Hf O Hf O Hf O O Hf O O O O Hf O O O O O Hf Hf O O Hf Hf O O Hf Hf O Hf O O Hf O O O O O O O O Hf O Hf O Hf O O O O O O Hf O O O Hf Hf Hf O Ti Na Na Ti O O O Ti O O O Na O Ti Na O O", "tags": "001110000111110001010111100110010101011101101011111100110110000000000011112222222112121111212222121111112121222222222121111222211122121211112111111111111111111111", "positions_angstrom": [[10.264, 2.8, 5.641], [2.263, 7.018, 7.186], [2.718, 3.938, 12.686], [8.53, 0.496, 13.914], [4.184, 7.802, 10.77], [3.798, 2.827, 8.431], [10.419, 5.594, 7.681], [8.931, 3.667, 6.15], [3.517, 6.931, 6.183], [5.087, 7.432, 12.104], [5.616, 1.925, 9.998], [4.244, 2.748, 9.982], [6.841, 6.058, 14.612], [5.739, 10.176, 11.126], [2.628, 7.058, 8.766], [5.298, 7.05, 8.007], [6.586, 6.3, 8.599], [7.106, 10.292, 13.495], [7.691, 7.498, 8.664], [8.866, 6.365, 10.758], [1.378, 5.684, 7.003], [9.955, 1.71, 11.367], [5.68, 10.172, 12.748], [9.265, 2.574, 10.193], [0.371, 0.418, 10.977], [4.754, 1.205, 6.489], [3.985, 2.627, 6.826], [7.996, 0.435, 9.858], [0.618, 2.787, 11.852], [5.816, 10.239, 8.46], [1.142, 0.468, 6.272], [5.025, 8.685, 13.104], [9.658, 3.0, 8.712], [1.71, 9.788, 14.89], [2.437, 2.69, 6.278], [4.451, 6.019, 12.616], [10.167, 6.987, 8.458], [7.404, 5.908, 11.313], [4.265, 4.246, 10.608], [9.392, 9.666, 14.29], [7.506, 3.908, 5.364], [1.726, 8.634, 10.739], [6.463, 0.478, 9.828], [3.308, 9.922, 7.582], [8.888, 4.3, 14.512], [5.055, 7.336, 6.419], [0.494, 9.571, 10.138], [9.059, 7.431, 9.535], [6.48, 5.573, 10.027], [7.52, 4.748, 12.377], [9.624, 8.76, 10.206], [3.469, 5.029, 11.779], [1.452, 8.335, 6.678], [1.031, 9.946, 8.678], [2.67, 7.364, 10.334], [3.068, 1.989, 10.881], [5.306, 8.948, 6.196], [2.304, 6.015, 11.158], [6.686, 7.264, 11.885], [5.923, 6.235, 5.554], [10.247, 4.506, 8.864], [1.723, 9.815, 7.256], [6.281, 4.722, 6.125], [6.855, 5.044, 7.614], [4.933, 3.802, 6.197], [8.547, 2.899, 7.533], [9.44, 5.187, 6.46], [0.447, 2.175, 8.126], [0.943, 2.064, 6.557], [4.836, 10.209, 7.154], [2.174, 2.45, 12.215], [7.367, 4.681, 14.048], [5.928, 9.471, 18.047], [1.031, 1.052, 18.257], [0.7, 6.538, 23.422], [0.694, 8.98, 23.484], [9.449, 2.592, 23.061], [2.445, 6.588, 21.464], [4.195, 6.537, 23.421], [2.446, 1.34, 21.48], [2.445, 7.834, 23.053], [0.879, 6.125, 16.664], [3.529, 1.51, 15.875], [9.446, 9.312, 21.671], [5.929, 4.129, 17.182], [5.948, 2.592, 23.061], [0.77, 1.879, 16.388], [6.093, 4.611, 19.043], [0.202, 7.841, 19.573], [2.158, 8.469, 19.241], [5.943, 6.592, 21.463], [0.841, 4.277, 15.493], [0.698, 5.175, 21.946], [2.446, 4.058, 21.664], [7.697, 8.98, 23.486], [0.697, 3.737, 23.48], [8.016, 5.09, 19.822], [9.446, 7.836, 23.054], [9.183, 3.572, 17.645], [4.425, 0.344, 19.746], [9.429, 1.088, 18.637], [3.7, 4.013, 15.566], [4.192, 4.548, 19.804], [9.422, 9.492, 19.134], [4.196, 10.427, 21.962], [2.705, 2.369, 18.104], [9.449, 6.588, 21.467], [9.625, 3.012, 15.865], [7.698, 10.428, 21.964], [5.948, 4.063, 21.666], [7.698, 1.295, 23.439], [2.447, 2.59, 23.062], [0.696, 10.427, 21.962], [9.45, 4.058, 21.662], [7.7, 5.174, 21.943], [0.7, 1.293, 23.438], [4.194, 8.978, 23.482], [9.208, 2.959, 19.505], [4.198, 1.292, 23.437], [0.353, 7.34, 15.163], [5.946, 6.484, 18.458], [4.277, 9.59, 15.57], [0.547, 5.094, 19.85], [5.948, 9.316, 21.674], [7.7, 3.737, 23.476], [5.947, 1.344, 21.48], [5.946, 7.834, 23.053], [2.438, 10.051, 17.964], [6.2, 0.982, 19.284], [2.176, 1.417, 13.399], [4.196, 5.174, 21.945], [2.445, 9.313, 21.671], [7.608, 10.226, 19.917], [9.447, 1.339, 21.481], [0.768, 10.187, 19.844], [7.695, 6.54, 23.417], [10.257, 9.536, 17.258], [2.249, 3.9, 19.404], [2.061, 7.365, 17.619], [4.647, 0.729, 13.328], [4.196, 3.735, 23.478], [5.29, 2.865, 15.866], [4.294, 10.42, 17.317], [5.989, 8.109, 19.49], [4.032, 8.101, 19.704], [9.467, 6.448, 19.385], [5.309, 6.241, 16.222], [3.565, 10.232, 10.313], [3.243, 0.272, 14.54], [8.174, 7.831, 19.292], [7.133, 2.749, 19.477], [2.08, 4.693, 17.598], [0.209, 9.108, 15.489], [9.038, 1.348, 12.628], [0.732, 2.545, 19.637], [6.412, 3.391, 14.365], [7.672, 8.016, 14.152], [8.51, 1.471, 15.188], [2.26, 3.256, 16.349], [0.23, 4.852, 13.21], [9.722, 6.216, 17.616], [5.657, 1.464, 17.362]]}, "run_times": ["melt and quench of 2 cells with the learned potential PET-MAD, 64 runs (162 atoms): 1,758 to 5,861 s each on 4 vCPUs (AMD EPYC, Intel Xeon).", "r²SCAN relaxation, 127 runs (162 atoms): 90 to 885 s each on 16 vCPUs (AMD EPYC, Intel Xeon).", "HSE06 single point, 4 runs (162 atoms): 445 to 780 s each on 16 vCPUs (AMD EPYC, Intel Xeon)."]}